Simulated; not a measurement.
{"formula": "Tl2MoI2Cl4", "space_group": "C2/m", "property": "effective masses", "method": {"name": "r²SCAN+U+rVV10 without spin–orbit coupling or phonons, as the bare bands' conductivity masses, averaged over each edge's carriers at 300 K", "program": "The DFT code and BoltzTraP2 26.3.1", "known_error": "We have no test on magnets, whose masses depend strongly on the functional and the U."}, "notes": ["A carrier's mass is the harmonic mean over directions.", "The distance to the next band is the least at one k-point, among the states within 0.1 eV of the edge.", "Spin–orbit coupling on its heavy atoms can change the masses markedly.", "The moments are held in their order, which a real crystal may have lost at 300 K. Another order, even of nearly the same energy, can halve or double a heavy mass.", "Values are capped at 50 mₑ. A heavier mass is only rough, and the interpolation's noise can make it far too light.", "These masses can depend strongly on the U, and with the same U two codes differed by a quarter in one of our tests. Real carriers in such a crystal may hop as small polarons, which are left out.", "The remaining notes are on the crystal's structure and ground state.", "r²SCAN+U+rVV10 can choose the wrong magnetic order, or give one to a crystal that really has none."], "caution": "Some of these results are doubtful; see the notes after them.", "structure": {"cell": {"a": 13.179, "b": 7.005, "c": 7.107, "beta": 123.37}, "sites": [["Tl", "4i", 0.2461, 0, 0.7957], ["Mo", "2a", 0, 0, 0], ["I", "4i", 0.2525, 0, 0.3082], ["Cl", "8j", 0.0221, 0.2391, 0.7874]], "relaxed_in": "r²SCAN+U+rVV10 (U = 2.7 eV on Mo)", "starting_structure": "a calculated one from the Alexandria database"}, "values": {"electron_mass_mₑ": 2.4, "electron_masses_by_direction_mₑ": {"along b": 1.4, "along c": 2.0, "normal to the bc plane": "over 50"}, "electron_density_of_states_mass_mₑ": 2.9, "effective_density_of_conduction_states_at_300_K_per_cm3": 1.3e+20, "distance_to_the_next_conduction_band_of_its_spin_eV": 1.17, "hole_mass_mₑ": 1.0, "hole_masses_by_direction_mₑ": {"at 2° from c": 0.37, "along b": 4.7, "at 2° from the normal to the bc plane": 12}, "hole_density_of_states_mass_mₑ": 2.1, "effective_density_of_valence_states_at_300_K_per_cm3": 7.5e+19, "distance_to_the_next_valence_band_of_its_spin_eV": 0.05}, "ground_state": {"method": "r²SCAN+U+rVV10", "program": "dft", "energy_above_hull_meV_per_atom": 72, "magnetic_order": "antiferromagnetic"}, "notes_on_the_results": {"notes": ["Electrons: 1.36 mₑ along b, 2.04 along c and 130 normal to the bc plane, with a harmonic mean of 2.43. Their density-of-states mass, with all bands and valleys, is 2.92 mₑ. At the edge's own wavevector, the next band of its spin lies 1.19 eV higher. Among the states within 0.1 eV of the edge, that vertical distance falls to about 1.17 eV.", "The gap of these bands, 0.55 eV, is well under HSE06's, 0.95, so their edges may be other states than the real ones, or have other shapes.", "The magnetic cell is twice as large as the crystal's primitive cell. That folds the bands, so the next band can be the same one, brought from another wavevector.", "The remaining notes are on the crystal's structure and ground state.", "The gap in r²SCAN+U+rVV10 may be too narrow, but a U on Mo or W can also open a gap in a crystal that is really a metal."]}, "run_times": {"this_property": ["r²SCAN+U+rVV10 single point with band energies, 6 runs (18 atoms, 72 k-points, spin-polarised): from 32 s (bands at 33 k-points) to 2.9 min (bands at 320 k-points) on 16 vCPUs, summing to 9.1 min.", "BoltzTraP2, band interpolation and Boltzmann transport (18 atoms, 10 bands, 745 irreducible k-points): 16 s on 4 vCPUs (AMD EPYC).", "Together these used 2.4 vCPU-hours."]}}